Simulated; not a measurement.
{"material": "amorphous In₃₄Zn₃₄Ga₃₂ oxide", "family": "amorphous oxide semiconductors", "design": {"base": "Zn", "second": "Ga", "second_percent": 32, "third": "In", "third_percent": 34, "fourth": null, "fourth_percent": 0}, "nominal_atomic_percent": {"Ga": 13.73, "In": 14.59, "O": 57.08, "Zn": 14.59}, "method": "One cell of this glass, which learned potentials quenched from the melt and DFT then relaxed. One cell's values scatter about the glass's. Springs kept the hot anions from pairing. So fast a quench leaves more disorder than a real glass has, and the composition may really crystallise or unmix. VASP then calculated the cells in r²SCAN+rVV10 at one k-point, without spin. A cell counts as relaxed if no force is over 0.15 eV/Å. A learned potential proposes how the ions follow a strain or a field, and directions in which it slides are pinned. That can leave one cell's modulus a fifth too high. The moduli are Voigt's averages, an upper bound. Neighbours are counted within 1.32 times the cation's usual distance to its three nearest anions, and their means are over the cations. The mean bond length averages each kind of bond's median. The formation energy is from the elements' crystals and molecules, whose runs had their own cutoff and k-meshes, with no correction. The electrons' responses are plain r²SCAN's. ε∞ is from our DFT code, by perturbation theory on a 3×3×3 mesh, with the cells as VASP had relaxed them. The ions' part of κ is VASP's, with Born charges from a finite field at one k-point. The spectrum is VASP's, of independent electrons on a 3×3×3 mesh, with the empty bands raised by HSE06's shift. Tauc's line is fitted where α is 30,000 to 200,000 per cm, and no gap is given where it ends well below the cells' lowest transitions. The index is at 633 nm, from our DFT code's ε∞, with that spectrum's dispersion.", "check_against_measurements": {"summary": "Against measurements on dense films and bulk glasses of oxides and oxynitrides, this method's mean error, and its root-mean-square error in a change, were: density 1% low and 5% (45 cases); Young's modulus 18% low and 21% (29 cases); index 1% high and 3% (34 cases); dielectric constant κ 3% low and 37% (76 cases); Tauc gap 13% low and 23% (31 cases, and 1 with no value). Over amorphous materials of all sorts, they were 1% high and 2% for 50 bond lengths, and 1% high and 13% for 53 coordination numbers. No formation energy or thermal conductivity was compared. Those cases had ε∞ from VASP's finite field at one k-point, so the index and κ with our DFT code's ε∞ haven't been compared with measurements.", "properties": {"density": {"bar": "met", "least_change_taken_as_resolved": "12%"}, "Young's modulus": {"bar": "missed, with an error in a change of 21% (23% among films), against a bar of 11% and 64% for predicting no change", "least_change_taken_as_resolved": "26%"}, "refractive index": {"bar": "missed, with an error in a change of 4.1% among films, against a bar of 3.5% and 19% for predicting no change", "least_change_taken_as_resolved": "7%"}, "dielectric constant κ": {"bar": "missed, with an error in a change of 37% (45% among films), against a bar of 15% and 90% for predicting no change", "least_change_taken_as_resolved": "57%"}, "mean bond length": {"bar": "missed, with an error in a change of 2.7% among films, against a bar of 2% and 22% for predicting no change", "least_change_taken_as_resolved": "4%"}, "mean coordination number": {"bar": "missed, with an error in a change of 13% (15% among films), against a bar of 10% and 69% for predicting no change", "least_change_taken_as_resolved": "17%"}}}, "atoms_in_the_cell": {"Ga": 13, "In": 15, "O": 56, "Zn": 14}, "density_g_per_cm3": 5.989, "youngs_modulus_gpa": 109.828, "mean_coordination": 4.929, "mean_bond_length_angstrom": 2.038, "formation_energy_ev_per_atom": -1.792, "static_dielectric_constant": 13.607, "refractive_index": 2.065, "bulk_modulus_gpa": 107.276, "shear_modulus_gpa": 41.308, "electronic_dielectric_constant": 4.067, "hse06_gap_between_levels_at_gamma_ev": 2.612, "failures": [], "structure_from_the_learned_potential": {"cubic_cell_side_angstrom": 10.745, "positions_angstrom": {"Ga": [[9.408, 8.707, 1.424], [5.056, 3.611, 7.337], [1.538, 6.389, 7.234], [7.477, 5.107, 6.128], [6.738, 4.861, 1.56], [7.858, 0.264, 0.953], [4.17, 3.752, 10.448], [1.193, 3.467, 3.431], [10.083, 1.521, 9.17], [2.145, 1.186, 0.181], [3.317, 0.076, 7.604], [1.82, 6.175, 4.098], [4.727, 6.539, 6.458]], "In": [[2.456, 8.848, 1.794], [5.846, 8.188, 1.603], [6.719, 9.677, 6.977], [4.597, 4.972, 3.755], [7.966, 10.625, 3.986], [5.323, 1.801, 1.701], [9.944, 5.757, 2.469], [0.298, 0.636, 3.12], [7.447, 4.289, 9.398], [8.109, 1.87, 6.549], [0.376, 0.826, 6.27], [4.503, 9.802, 10.143], [1.098, 8.973, 9.194], [2.352, 9.005, 5.449], [7.089, 7.604, 4.621]], "O": [[4.513, 3.236, 5.632], [6.086, 5.813, 5.028], [5.376, 7.881, 10.176], [1.474, 7.072, 2.475], [8.499, 5.151, 7.762], [2.212, 1.521, 7.084], [3.502, 2.338, 0.715], [2.634, 4.566, 2.947], [6.412, 9.169, 3.427], [3.326, 8.739, 3.691], [1.152, 4.606, 7.514], [10.018, 2.276, 7.369], [9.425, 1.379, 4.65], [4.409, 9.695, 1.461], [8.647, 6.527, 5.588], [10.229, 8.684, 10.572], [7.64, 9.037, 0.762], [5.828, 5.294, 7.466], [5.782, 3.603, 2.797], [5.601, 8.155, 6.16], [3.887, 3.254, 8.698], [1.054, 7.24, 5.504], [7.952, 8.323, 8.335], [5.76, 6.281, 2.335], [0.227, 7.299, 8.138], [3.321, 6.593, 7.734], [10.681, 10.618, 8.304], [9.301, 3.288, 9.68], [9.093, 0.605, 10.431], [2.789, 0.118, 9.573], [2.345, 9.23, 7.5], [0.524, 9.981, 4.844], [4.589, 1.244, 3.545], [2.594, 8.241, 10.489], [9.289, 7.644, 2.958], [1.578, 0.046, 1.543], [7.396, 1.338, 2.429], [3.486, 5.376, 0.032], [1.505, 1.943, 4.416], [7.627, 3.455, 5.263], [7.893, 0.331, 8.009], [5.104, 10.563, 8.24], [10.697, 2.613, 2.294], [0.319, 4.962, 4.093], [8.403, 9.169, 5.449], [3.751, 10.626, 5.729], [3.433, 6.096, 5.069], [5.994, 3.654, 0.152], [6.682, 0.699, 5.486], [8.377, 4.406, 2.342], [6.631, 2.795, 8.018], [0.242, 5.172, 0.817], [9.367, 10.334, 2.342], [0.963, 2.262, 9.956], [7.548, 5.843, 0.057], [6.14, 0.625, 0.092]], "Zn": [[6.431, 1.164, 9.033], [9.182, 7.081, 7.457], [8.669, 2.846, 3.424], [10.052, 8.185, 4.903], [2.036, 5.625, 1.189], [10.451, 3.396, 0.499], [3.308, 1.707, 5.125], [4.696, 10.105, 3.954], [7.256, 7.466, 9.865], [3.748, 6.874, 9.604], [9.04, 9.735, 9.18], [10.146, 4.211, 8.029], [5.954, 2.363, 4.538], [2.007, 3.048, 8.243]]}}, "structure_relaxed_by_dft": {"cubic_cell_side_angstrom": 10.717, "positions_angstrom": {"Ga": [[9.367, 8.675, 1.42], [5.04, 3.617, 7.311], [1.538, 6.372, 7.218], [7.491, 5.089, 6.093], [6.72, 4.852, 1.561], [7.841, 0.269, 0.95], [4.158, 3.742, 10.43], [1.175, 3.453, 3.412], [10.055, 1.52, 9.14], [2.126, 1.179, 0.182], [3.312, 0.064, 7.577], [1.794, 6.143, 4.084], [4.731, 6.535, 6.455]], "In": [[2.447, 8.829, 1.8], [5.802, 8.177, 1.602], [6.717, 9.649, 6.954], [4.578, 4.96, 3.767], [7.941, 10.596, 3.977], [5.306, 1.792, 1.701], [9.908, 5.758, 2.445], [0.292, 0.621, 3.118], [7.41, 4.311, 9.36], [8.1, 1.865, 6.526], [0.391, 0.805, 6.254], [4.519, 9.809, 10.115], [1.104, 8.94, 9.182], [2.373, 8.937, 5.424], [7.089, 7.568, 4.562]], "O": [[4.495, 3.257, 5.596], [6.072, 5.79, 5.038], [5.363, 7.881, 10.157], [1.397, 7.081, 2.483], [8.486, 5.136, 7.734], [2.217, 1.516, 7.061], [3.483, 2.33, 0.728], [2.613, 4.582, 2.947], [6.405, 9.157, 3.402], [3.357, 8.667, 3.665], [1.161, 4.59, 7.499], [10.009, 2.271, 7.337], [9.41, 1.351, 4.65], [4.388, 9.711, 1.456], [8.654, 6.515, 5.557], [10.196, 8.633, 10.541], [7.601, 9.018, 0.746], [5.822, 5.3, 7.5], [5.753, 3.601, 2.785], [5.592, 8.149, 6.109], [3.883, 3.229, 8.681], [1.036, 7.211, 5.495], [7.923, 8.306, 8.301], [5.769, 6.284, 2.375], [0.225, 7.281, 8.126], [3.322, 6.572, 7.729], [10.67, 10.581, 8.281], [9.244, 3.278, 9.648], [9.104, 0.595, 10.424], [2.767, 0.09, 9.55], [2.348, 9.178, 7.48], [0.547, 9.931, 4.821], [4.57, 1.238, 3.534], [2.563, 8.177, 10.499], [9.174, 7.612, 2.959], [1.553, 0.032, 1.537], [7.377, 1.347, 2.431], [3.519, 5.381, 0.076], [1.493, 1.93, 4.405], [7.625, 3.436, 5.224], [7.887, 0.339, 7.996], [5.105, 10.548, 8.207], [10.661, 2.587, 2.271], [0.275, 4.936, 4.082], [8.378, 9.147, 5.44], [3.735, 10.583, 5.696], [3.412, 6.092, 5.078], [5.99, 3.64, 0.144], [6.657, 0.694, 5.477], [8.367, 4.384, 2.319], [6.627, 2.798, 7.969], [0.237, 5.17, 0.791], [9.339, 10.298, 2.343], [0.958, 2.272, 9.926], [7.531, 5.844, 0.068], [6.122, 0.633, 0.083]], "Zn": [[6.419, 1.187, 9.004], [9.161, 7.059, 7.45], [8.662, 2.835, 3.409], [10.027, 8.155, 4.914], [2.018, 5.673, 1.156], [10.388, 3.394, 0.494], [3.3, 1.705, 5.107], [4.706, 10.071, 3.967], [7.256, 7.48, 9.864], [3.756, 6.86, 9.587], [9.019, 9.71, 9.155], [10.127, 4.193, 8.005], [5.943, 2.357, 4.519], [2.002, 3.034, 8.237]]}}, "run_times": ["r²SCAN response to a field in our DFT code, 4 runs (98 to 100 atoms): 26 to 28 s each on one H100."]}